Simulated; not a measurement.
{"formula": "Ba6Sr8Ir", "space_group": "R-3", "property": "relaxed structure and formation energy", "method": {"name": "r²SCAN", "program": "dft", "known_error": "On alloys and other crystals with few anions or none in our tests, it missed measured formation enthalpies by 0.05 eV per atom and volumes by 1.5% on average. Its competing phases and elements may have used any of our builds. Put on one zero, their energies agreed within 0.13 meV per atom in nine of ten, but about one magnetic run in fifty ended in another state."}, "notes": ["A learned potential took the relaxation's first steps, and DFT finished it. No distortion of lower symmetry was looked for, except any that an order of spins or orbitals brings, so the crystal may be unstable against one.", "The values with spin–orbit coupling rest on a further run, with no atom moved and the spins started along c. All the others leave it out.", "The hull is built from a list of measured and predicted phases of these elements, in the same method. Most of those were relaxed by a learned potential and then loosely by DFT, which in a few left the potential's cell as it was.", "In our tests the cohesive energies of 22 transition metals missed by 0.4 eV per atom on average, and a compound carries its elements' errors in proportion.", "The states at the Fermi level are averaged over about 0.1 eV.", "A label such as Sr1 counts that element's sites, in the structure's order.", "The formation energy is relative to bcc Ba, fcc Sr (ferromagnetic in r²SCAN, unlike the real metal; the moments lower that metal by about 8 meV per Sr atom) and fcc Ir.", "Our list of phases has no other structure of this formula, so none was compared.", "r²SCAN can give a metal moments that are too large, or that the real one lacks, and can choose the wrong order."], "caution": "Some of these results are doubtful; see the notes after them.", "values": {"formation_energy_eV_per_atom": -0.074, "energy_above_hull_meV_per_atom": 13, "cohesive_energy_eV_per_atom": 2.32, "band_gap_eV": 0.0, "states_at_fermi_level_per_eV_per_atom": 0.99, "unenhanced_sommerfeld_coefficient_mJ_per_K2_per_mol_of_atoms": 2.34, "density_g_per_cm3": 3.33, "volume_Å3_per_atom": 57.1, "magnetic_order": "ferromagnetic", "kind_of_order_is_decided_in_this_method": false, "net_moment_μB_per_formula_unit": 0.61, "formation_energy_with_spin_orbit_eV_per_atom": -0.066, "band_gap_with_spin_orbit_eV": 0.0, "states_at_fermi_level_with_spin_orbit_per_eV_per_atom": 0.99, "dimensions_of_bonding": 3, "is_polar": false, "nearest_neighbours_Å": {"Sr–Ir": 2.95, "Sr–Sr": 4.15, "Ba–Ba": 4.35}, "neighbours": {"Ba": "5 Ba (1 at 4.35, 2 at 4.45 and 2 at 4.48 Å) and 7 Sr at 4.37 to 4.56 Å [cuboctahedron]", "Sr1": "6 Sr (3 at 4.36 and 3 at 4.54 Å) and 6 Ba (3 at 4.37 and 3 at 4.49 Å) [cuboctahedron]", "Sr2": "1 Ir at 2.95 Å, 7 Sr at 4.15 to 4.63 Å and 5 Ba at 4.37 to 4.56 Å", "Ir": "6 Sr at 2.95 Å [octahedron]"}, "lowest_mixture_of_other_formulas": [{"formula": "BaSr17", "space_group": "C2/m", "share_of_atoms": 0.533, "formation_energy_eV_per_atom": -0.006, "structure_is_by_analogy": true}, {"formula": "Ba6Ir", "space_group": "Pnma", "share_of_atoms": 0.432, "formation_energy_eV_per_atom": -0.181, "structure_is_from": "Alexandria"}, {"formula": "Sr6Ir", "space_group": "Pnma", "share_of_atoms": 0.035, "formation_energy_eV_per_atom": -0.158, "structure_is_from": "Alexandria"}], "energy_above_that_mixture_meV_per_atom": 13}, "structure": {"cell": {"a": 11.7, "c": 21.673}, "sites": [["Ba", "18f", 0.0524, 0.2424, 0.4164], ["Sr", "6c", 0, 0, 0.2469], ["Sr", "18f", 0.0495, 0.2252, 0.9211], ["Ir", "3a", 0, 0, 0]], "relaxed_in": "r²SCAN", "before_relaxation": {"source": "a calculated one from the Alexandria database", "space_group": "R-3", "cell": {"a": 11.567, "c": 21.366}, "sites": [["Ba", "18f", 0.05, 0.2413, 0.4163], ["Sr", "6c", 0, 0, 0.248], ["Sr", "18f", 0.0498, 0.2283, 0.9203], ["Ir", "3a", 0, 0, 0]]}}, "notes_on_the_results": {"notes": ["The relaxed crystal is itself among the listed phases, one from Alexandria.", "The magnetic order is undecided, since no order with opposed spins was tried."]}, "run_times": {"relaxation_and_ground_state": ["The learned potential PET-MAD, first guess at the structure, which DFT may not use (15 atoms): 12 s on 4 vCPUs (AMD EPYC).", "r²SCAN single point, 3 runs (15 atoms, spin-polarised): from 21 s (3×3×3 k-mesh) to 37 s (50 k-points, light settings) on 16 vCPUs (AMD EPYC), summing to 88 s.", "r²SCAN single point (15 atoms, 50 k-points, light settings): 13 s on 4 vCPUs (AMD EPYC).", "r²SCAN relaxation, 4 runs (15 atoms): from 15 s (50 k-points, 4 steps) to 2.7 min (50 k-points, spin-polarised, 7 steps) on 16 vCPUs, summing to 5.2 min.", "r²SCAN single point with band energies (15 atoms, 5×5×5 k-mesh, bands at 70 k-points, spin-polarised): 2.4 min on 16 vCPUs (AMD EPYC).", "r²SCAN single point with density of states (15 atoms, 3×3×3 k-mesh, 6×6×6 k-mesh for the density of states, spin-polarised): 38 s on 16 vCPUs (AMD EPYC).", "r²SCAN+SOC single point with density of states (15 atoms, 3×3×3 k-mesh, 6×6×6 k-mesh for the density of states): 2.5 min on 16 vCPUs (AMD EPYC).", "Together these used 3.3 vCPU-hours."]}}